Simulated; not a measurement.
{"formula": "Ba3(AsO4)2", "space_group": "R-3m", "property": "electronic permittivity and Born charges", "method": {"name": "HSE06 perturbation theory, with the ions held, on the structure from r²SCAN", "program": "dft", "known_error": "In our tests of HSE06 on 19 crystals without moments, the electronic permittivity was typically 2% from the measured one, and at worst 35% too low."}, "notes": ["Those differ slightly, which adds to the error of any difference between the runs, and can by itself fail a check.", "The indices and the reflectance, at normal incidence, hold well below the gap and above the vibrations, and the polarisability is by Clausius and Mossotti's relation. A single permittivity is a mean over directions, and the single index and the reflectance follow from the mean electronic permittivity. The principal indices are listed lowest first, and the birefringence is their spread.", "Tensors have x along a and y in the plane of a and b, and a Born tensor is that of the atom at its site's listed position, with a row for each direction of the field. An element's sites are numbered in the structure's order.", "The structure's stability wasn't tested in HSE06.", "The remaining notes are on the crystal's structure and ground state.", "The gap in r²SCAN is typically 20 to 30% too narrow, by our tests."], "caution": "Some of these results are doubtful; see the notes after them.", "structure": {"cell": {"a": 5.783, "c": 21.291}, "sites": [["Ba", "3a", 0, 0, 0], ["Ba", "6c", 0, 0, 0.2061], ["As", "6c", 0, 0, 0.4071], ["O", "6c", 0, 0, 0.3279], ["O", "18h", 0.1595, 0.8405, 0.5659]], "relaxed_in": "r²SCAN", "starting_structure": "a measured one from the Crystallography Open Database"}, "values": {"electronic_permittivity": 3.18, "refractive_index": 1.78, "principal_refractive_indices": [1.776, 1.776, 1.794], "birefringence": 0.018, "reflectance_below_the_gap": 0.079, "electronic_polarisability_Å3_per_formula_unit": 20.6, "electronic_permittivity_tensor": [[3.16, 0, 0], [0, 3.16, 0], [0, 0, 3.22]], "born_charges_e": [{"site": "Ba1", "mean": 2.69, "tensor": [[2.67, 0, 0], [0, 2.67, 0], [0, 0, 2.72]]}, {"site": "Ba2", "mean": 2.87, "tensor": [[2.74, 0, 0], [0, 2.74, 0], [0, 0, 3.15]]}, {"site": "As", "mean": 3.31, "tensor": [[3.31, 0, 0], [0, 3.31, 0], [0, 0, 3.33]]}, {"site": "O1", "mean": -1.83, "tensor": [[-1.39, 0, 0], [0, -1.39, 0], [0, 0, -2.71]]}, {"site": "O2", "mean": -1.9, "tensor": [[-2.17, 0.29, 0.24], [0.29, -1.83, -0.14], [0.28, -0.16, -1.71]]}]}, "ground_state": {"method": "r²SCAN", "program": "dft", "energy_above_hull_meV_per_atom": 0, "magnetic_order": "none"}, "notes_on_the_results": {"notes": ["The field's k-mesh was a little too coarse. So HSE06's response is corrected by two thirds of the change that r²SCAN shows from that mesh to a converged one, since HSE06's electronic permittivity changed by about that share in our tests. Uncorrected, the mean electronic permittivity is 3.16."]}, "run_times": {"this_property": ["HSE06 single point (13 atoms, 16 k-points): 8 s on 16 vCPUs (AMD EPYC).", "HSE06 DFPT permittivity and Born charges with their ground state (13 atoms, 16 k-points): 2.6 min on 16 vCPUs (AMD EPYC).", "r²SCAN DFPT permittivity and Born charges with their ground state (13 atoms, 16 k-points): 37 s on 4 vCPUs (AMD EPYC).", "r²SCAN DFPT permittivity and Born charges with their ground state (13 atoms, 4×4×4 k-mesh, 4×4×4 k-mesh for the density and further k-points of its own for the field's response): 12 s on 16 vCPUs (AMD EPYC).", "Together these used 50 vCPU-minutes."]}}